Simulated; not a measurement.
{"formula": "Ba2Ca2BiSbS", "space_group": "I4mm", "property": "surface energy and band edges", "of": {"face": "(1 1 2)", "terminations": ["half a plane of S, with Bi at 0.87 Å beneath it as cut", "half a plane of S, with Sb at 0.87 Å beneath it as cut"]}, "method": {"name": "r²SCAN+rVV10 on a slab, with HSE06 for the band edges that are marked so", "program": "dft", "known_error": "In our tests on ten faces, ionisation energies were on average 0.4 eV off in HSE06 and 0.8 in r²SCAN, and up to 1.1 and 1.7 too low (MgO), and seven faces' affinities 0.3 and 0.4 eV off on average, and up to 0.9 and 1.2; the surface energy is untested."}, "notes": ["The cut leaves half of one plane on each side, and a face that ends in a whole plane can have very different values.", "The slab's two sides differ, so its energy and stress are their means, and any pair of numbers is in the order of the terminations.", "The slab is bare and stoichiometric. A learned potential (PET-OMat) chose its cut and starting positions, from which r²SCAN+rVV10 relaxed it, with its middle held. A reconstruction may have been missed.", "The remaining notes are on the crystal's structure and ground state.", "The ground state's two gaps alone don't show whether spin–orbit coupling has inverted the bands.", "Without spin–orbit coupling, the gap in r²SCAN+rVV10 of a compound of Pb, Bi or Po can be far wider than the real one, as it is in PbTe and Bi₂Te₃.", "With spin–orbit coupling a gap in r²SCAN+rVV10 is usually too narrow, unless the bands are inverted, so it needn't be nearer the real one than the gap without."], "caution": "Some of these results are doubtful; see the notes after them.", "values": {"mean_surface_energy_J_per_m2": 0.74, "ionisation_energy_eV": [4.15, 4.15], "electron_affinity_eV": [3.35, 3.35], "ionisation_energy_hse06_eV": [4.23, 4.24], "electron_affinity_hse06_eV": [3.21, 3.22], "mean_tensile_surface_stress_averaged_over_directions_N_per_m": 0.3, "outer_atoms_move_out_from_slab_middle_A": [{"S": 0.17}, {"S": 0.14}]}, "structure": {"cell": {"a": 5.241, "c": 18.062}, "sites": [["Ba", "2a", 0, 0, 0], ["Ba", "2a", 0, 0, 0.3472], ["Ca", "4b", 0, 0.5, 0.1715], ["Bi", "2a", 0, 0, 0.8003], ["Sb", "2a", 0, 0, 0.5471], ["S", "2a", 0, 0, 0.1733]], "relaxed_in": "r²SCAN+rVV10", "starting_structure": "a calculated one from the Open Quantum Materials Database", "slab": {"atoms": 84, "thickness_A": 20.6, "surface_cell": {"a": 9.76, "b": 14.82, "gamma": 90.0}}}, "ground_state": {"method": "r²SCAN+rVV10", "program": "dft", "energy_above_hull_meV_per_atom": 0, "magnetic_order": "none"}, "notes_on_the_results": {"notes": ["The cut breaks 2.8 Ba–Bi (3.80 Å), 2.8 Ba–Sb (3.80 Å), 2.8 Ca–Bi (3.51 Å), 2.8 Ca–S (2.62 Å), 2.8 Ca–Sb (3.45 Å) and 1.4 Ba–S (3.13 to 3.14 Å) bonds per nm², for the two new faces together.", "The values leave out spin–orbit coupling, which takes the crystal's gap from 0.80 to 0.39 eV, and can move both band edges. If it inverts the bands, the real face may have states that cross the gap.", "Another cut of this face gives 0.68 J/m², as the mean of its two sides."]}, "run_times": {"this_property": ["The learned potential PET-OMat, first guess at the structure, which DFT may not use (7 atoms): 12 s on 4 vCPUs (Intel Xeon).", "The learned potential PET-OMat, screening and relaxations of candidate slabs, 4 runs (at most 128 atoms): from 30 s (1 face) to 1.7 min (13 faces) on 16 vCPUs, summing to 3.9 min.", "r²SCAN+rVV10 single point, 19 runs: from 16 s (14 atoms, 60 k-points) to 2.4 min (84 atoms, 6 k-points, cell with vacuum) on 16 vCPUs (Intel Xeon), summing to 19 min.", "r²SCAN+rVV10 single point, 6 runs: from 28 s (7 atoms, 144 k-points) to 59 s (21 atoms, 8 k-points, cell with vacuum) on 4 vCPUs (Intel Xeon), summing to 4.2 min.", "r²SCAN+rVV10 relaxation in a fixed cell, 10 runs (cell with vacuum): from 51 s (28 atoms, 9 k-points, 5 steps) to 4.6 min (84 atoms, 6 k-points, 6 steps) on 16 vCPUs (Intel Xeon), summing to 17 min.", "r²SCAN+rVV10 single point with band energies, 5 runs (cell with vacuum): from 1.8 min (28 atoms, 18 k-points, bands at 18 k-points) to 7.5 min (84 atoms, 6 k-points, bands at 12 k-points) on 16 vCPUs (Intel Xeon), summing to 16 min.", "r²SCAN+rVV10 single point with band energies, 2 runs (7 atoms, bands at 1 k-point): 12 s (75 k-points) and 14 s (72 k-points) on 4 vCPUs (Intel Xeon).", "HSE06 single point with band energies (7 atoms, 75 k-points, bands at 3 k-points): 30 s on 16 vCPUs (AMD EPYC).", "HSE06 single point, 5 runs (cell with vacuum): from 2.0 min (21 atoms, 8 k-points) to 8.6 min (56 atoms, 4 k-points) on 16 vCPUs (Intel Xeon), summing to 17 min.", "Together these used 20 vCPU-hours.", "These runs were for 6 cuts of its faces together."]}}